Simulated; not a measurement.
{"formula": "TaIrPd", "space_group": "Cmcm", "property": "optical response and colour of a metal", "method": {"name": "r²SCAN", "program": "dft", "known_error": "In our tests on 21 metals, its reflectance near 633 nm missed the measured one by 4 percentage points in the median, but by 19 to 28 in copper, TiN and AuAl₂, and in an earlier test by 38 in VN."}, "notes": ["The spectrum is that of independent particles, without local fields or spin–orbit coupling. The free electrons' damping isn't calculated, but taken as 0.1 eV. The transitions between bands are smeared by 0.1 eV, and their lifetimes, which would smooth peaks and dips, are left out.", "A reflectance is a flat surface's at normal incidence, and the colour is that of its mirror reflection in daylight. They and ε are means over polarisations. The film is free-standing and has that mean ε, and the sunlight is AM1.5G. The sphere is far smaller than the wavelength, and a value for a range is a mean over photon energy. The dip is the lowest clear local minimum from 390 to 750 nm, and its place is only rough.", "The lowest plasmon is taken as the first energy at which ε₁ rises through zero with an ε₂ under 2, or under 5 if that zero is sharp. The strongest peak of energy loss can lie far higher. Over 8 eV ε₁ often grazes zero, so the plasmon can be many eV wide, and another zero could have counted. Its energy hasn't been tested against measurement."], "caution": "The crystal's structure or ground state is in some doubt; see the notes after the results.", "values": {"unscreened_plasma_energy_of_free_electrons_eV": 3.73, "least_unscreened_plasma_energy_over_polarisations_eV": 2.64, "polarisation_of_plasmon_and_onset": "along a", "lowest_plasmon_eV": 21.92, "interband_onset_eV": null, "reflectance_percent": {"450 nm": 51, "550 nm": 54, "633 nm": 55, "650 nm": 56}, "permittivity_at_633_nm": {"ε1": 9.2, "ε2": 28}, "dip_in_reflectance": {"wavelength_nm": 440, "reflectance_percent": 51}, "interband_ε2": {"0.5 eV": 26, "0.75 eV": 21, "1 eV": 32, "1.25 eV": 35, "1.5 eV": 29, "2 eV": 27, "3 eV": 23, "5 eV": 15}, "colour_CIELAB": {"L*": 79, "a*": 0, "b*": 2, "C*": 2}, "sunlight_absorbed_by_an_opaque_piece_percent": 44, "daylight_through_a_10_nm_film_percent": 17, "width_of_hyperbolic_range_eV": 0.0, "absorption_of_a_small_sphere_in_water_um2_per_um3": {"400 to 700 nm": 9.1, "700 to 1350 nm": 2.9}, "mean_interband_ε2_from_800_to_2500_nm": 29}, "structure": {"cell": {"a": 2.991, "b": 14.124, "c": 4.403}, "sites": [["Ta", "4c", 0, 0.1027, 0.25], ["Ir", "4c", 0, 0.4384, 0.25], ["Pd", "4c", 0, 0.7679, 0.25]], "relaxed_in": "r²SCAN", "starting_structure": "a calculated one from the Alexandria database"}, "ground_state": {"method": "r²SCAN", "program": "dft", "energy_above_hull_meV_per_atom": 22, "magnetic_order": "none"}, "notes_on_the_results": {"notes": ["The free electrons' plasma energy is 3.73 eV (4.6 along a, 2.6 along b and 3.7 along c). The plasmon is given for light polarised along a, where the crystal conducts best. That polarisation's ε₁ first rises through zero at 0.64 eV, but with an ε₂ of 32 that is too damped to count as a plasmon. The lowest zero that is sharp, or has little loss, is the plasmon at 21.92 eV.", "Up to 8 eV, the mean ε₂ of the transitions between bands has a local peak of 39 at 1.2 eV. For light polarised along a, the ε₂ of the transitions between bands is already over 1 at 0.3 eV, the lowest energy that is looked at, so no onset is given. A clear window, in which it stays under 1 just above the plasmon, is looked for only where the plasmon lies under 5 eV.", "At 633 nm, depending on the polarisation, it reflects 57% along a, 53% along b and 56% along c, a contrast of 4 points.", "The absorption of a small sphere of it in water has no strong, clear peak between 0.5 and 5 eV, but rises to 37 μm² per μm³ by 5 eV. The sphere's plasmon needs ε₁ near −3.5 and a small ε₂.", "From 3.77 eV to 4.10 eV, ε₁ is negative for one polarisation and positive for another, and that is the widest of several such stretches. But to count as hyperbolic it has to be larger in size than ε₂ in both, and no such range is 0.05 eV wide. Within that stretch it comes nearest at 3.88 eV, where ε is −2.7 + 20i along a, 2.8 + 21i along b and −0.83 + 27i along c.", "The remaining notes are on the crystal's structure and ground state.", "The crystal's relaxation moved far from the starting structure."]}, "run_times": {"this_property": ["r²SCAN single point with independent-particle optics (6 atoms, 630 k-points, 315-point k-mesh for the optics, 109 bands, k·p interpolation between the k-points): 89 s on 4 vCPUs (AMD EPYC)."]}}